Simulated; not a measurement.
{"formula": "ThAs2", "space_group": "Pnma", "property": "plasma frequency and Fermi velocity", "method": {"name": "r²SCAN", "program": "The DFT code and BoltzTraP2 26.3.1", "known_error": "In our tests on 28 metals, its plasma frequencies missed the measured ones by 13% in the median and were mostly too high, most of all in the magnets Fe and FeSn, at 1.7 and 2.6 times the measured."}, "notes": ["BoltzTraP2 interpolated the bands from 840 irreducible k-points. The sums over the Fermi surface are at 300 K, without spin–orbit coupling. The plasma frequency is Drude's, unscreened. All electrons are taken to have one mean free path λ, which isn't calculated. Correlations that make electrons heavier are left out."], "caution": "Some of these results are doubtful; see the notes after them.", "values": {"plasma_frequency_eV": 0.73, "rms_fermi_velocity_1e5_m_per_s": 3.12, "resistivity_times_mean_free_path_1e-16_ohm_m2": 309, "lowest_plasma_frequency_eV": 0.51, "highest_plasma_frequency_eV": 0.85, "resistivity_times_mean_free_path_along_best_axis_1e-16_ohm_m2": 231, "resistivity_times_mean_free_path_along_worst_axis_1e-16_ohm_m2": 515}, "structure": {"cell": {"a": 7.36, "b": 4.033, "c": 9.816}, "sites": [["Th", "4c", 0.2032, 0.25, 0.1522], ["As", "4c", 0.0975, 0.25, 0.4577], ["As", "4c", 0.1022, 0.25, 0.8387]], "relaxed_in": "r²SCAN", "starting_structure": "a calculated one from the Open Quantum Materials Database"}, "ground_state": {"method": "r²SCAN", "program": "dft", "energy_above_hull_meV_per_atom": 0, "magnetic_order": "none"}, "notes_on_the_results": {"notes": ["The plasma frequency is 0.85 eV along a, 0.77 along b and 0.51 along c, with a root mean square of 0.73. On their own k-mesh, these sums have 0.050 states per eV and atom at the Fermi level.", "The resistivity times λ is 231 × 10⁻¹⁶ Ω m² along a, 291 along b and 515 along c, with a harmonic mean of 309.", "In this method it has few carriers, whose number rests on a slight overlap of the bands, so these figures are only rough."]}, "run_times": {"this_property": ["r²SCAN single point with band energies, 7 runs (12 atoms, 144 k-points): from 13 s (bands at 60 k-points) to 45 s (bands at 840 k-points) on 16 vCPUs (AMD EPYC), summing to 3.0 min.", "BoltzTraP2, band interpolation and Boltzmann transport, 4 runs (12 atoms, 4 bands): from 2 s (60 irreducible k-points) to 4 s (840 irreducible k-points) on 4 vCPUs (AMD EPYC), summing to 12 s.", "Together these used 49 vCPU-minutes."]}}